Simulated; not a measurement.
{"formula": "Hf3IrAl3Ge2", "space_group": "P-62m", "property": "magnetic moments under pressure", "method": {"name": "r²SCAN, from cells of slightly less and more volume with the shape and atoms relaxed, at 0 K", "program": "dft", "known_error": "In our tests of r²SCAN on three strongly magnetic metals, the net moment's fall with pressure was within 12% of the measured one in two of them, but three times too small in YFe₂, and in 29 crystals whose d ln m/d ln V was 1 or more, another meta-GGA found no magnetic order in half, and typically differed by a factor of two in the rest."}, "notes": ["The values leave out spin–orbit coupling."], "caution": "Some of these results are doubtful; see the notes after them.", "values": {"log_moment_slope_with_log_volume": null, "hydrostatic_bulk_modulus_GPa": 141}, "structure": {"cell": {"a": 6.674, "c": 3.972}, "sites": [["Hf", "3f", 0.4115, 0, 0], ["Ir", "1a", 0, 0, 0], ["Al", "3g", 0.7611, 0, 0.5], ["Ge", "2d", "1/3", "2/3", 0.5]], "relaxed_in": "r²SCAN", "starting_structure": "a calculated one from the Alexandria database"}, "ground_state": {"method": "r²SCAN", "program": "dft", "energy_above_hull_meV_per_atom": 79, "magnetic_order": "ferromagnetic"}, "notes_on_the_results": {"notes": ["With 2% less and more volume (steps of 0.02 in ln V), and the shape and atoms relaxed, in the same magnetic order, the pressure changes by +2.96 and −2.68 GPa, which is a bulk modulus of 141 GPa. Each 1% of volume changes a by 0.39% and c by 0.21%.", "The integral of the spin density's size, which is 0.09 μB per atom, changes by −4.90% when squeezed and by −3.48% when stretched. Those make no single slope, as where the spin state changes. The squeezed side alone gives a d ln m/d ln V of 2.45 and the stretched side −1.74, and neither counts as a result.", "The remaining notes are on the crystal's structure and ground state.", "DFT often gives a metal weak moments that the real one lacks, so this one's may not be real.", "The moments vanish in a run with spin–orbit coupling, so the magnetic order that is given may exist only without it."]}, "run_times": {"this_property": ["r²SCAN relaxation in a fixed cell, 5 runs (9 atoms, 832 k-points, spin-polarised): from 28 s (2 steps) to 47 s (4 steps) on 16 vCPUs (AMD EPYC), summing to 3.0 min."]}}